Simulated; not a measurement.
{"formula": "Ba3SrZn4", "space_group": "P4/mmm", "property": "electric field gradients and quadrupole couplings", "method": {"name": "r²SCAN", "program": "dft", "known_error": "In our tests on 74 crystals, 83 quadrupole couplings of various elements lay typically 10% from the measured ones, and within 25% four times in five, though small ones can be far off."}, "notes": ["The gradients are for atoms at rest. Vzz is the tensor's principal value of largest size. A coupling is the size of eQVzz/h, for the isotope's tabulated quadrupole moment Q (Stone, IAEA, INDC(NDS)-0833, 2021). A site's number counts its element's sites in the structure's order."], "caution": "Some of these results are doubtful; see the notes after them.", "values": {"sites": {"Ba1": {"Vzz_1e21_V_per_m2": -1.1, "asymmetry": 0.0, "isotope": "137Ba", "quadrupole_coupling_size_MHz": 6.25, "highest_NQR_line_MHz": 3.13}, "Ba2": {"Vzz_1e21_V_per_m2": -1.28, "asymmetry": 0.0, "isotope": "137Ba", "quadrupole_coupling_size_MHz": 7.32, "highest_NQR_line_MHz": 3.66}, "Sr": {"Vzz_1e21_V_per_m2": 2.07, "asymmetry": 0.0, "isotope": "87Sr", "quadrupole_coupling_size_MHz": 15.3, "highest_NQR_line_MHz": 2.54}, "Zn1": {"Vzz_1e21_V_per_m2": -0.04}, "Zn2": {"Vzz_1e21_V_per_m2": 0.03}}}, "structure": {"cell": {"a": 4.025, "c": 16.121}, "sites": [["Ba", "1a", 0, 0, 0], ["Ba", "2g", 0, 0, 0.2552], ["Sr", "1b", 0, 0, 0.5], ["Zn", "2h", 0.5, 0.5, 0.1264], ["Zn", "2h", 0.5, 0.5, 0.3868]], "relaxed_in": "r²SCAN", "starting_structure": "a calculated one from the Alexandria database"}, "ground_state": {"method": "r²SCAN", "program": "dft", "energy_above_hull_meV_per_atom": 38, "magnetic_order": "none"}, "notes_on_the_results": {"notes": ["At Zn1, a coarser mesh of k-points changes the gradient by 68%.", "At Zn2, a coarser mesh of k-points changes the gradient by 128%.", "At Ba1, Ba2 and Sr, a coarser mesh of k-points may change the gradient by up to a quarter, or by 0.04 × 10²¹ V/m² where it is small.", "At Zn1 the asymmetry comes out as 0.00, with Vzz along c, and 67Zn's coupling and highest NQR line as 0.109 and 0.033 MHz. Only Vzz is given as a value, and it shows only that the gradient is near zero, since in a metal so small a one may be mostly the k-mesh's noise.", "At Zn2 the asymmetry comes out as 0.00, with Vzz along c (towards a neighbouring Zn), and 67Zn's coupling and highest NQR line as 0.083 and 0.025 MHz. Only Vzz is given as a value, and it shows only that the gradient is near zero, since in a metal so small a one may be mostly the k-mesh's noise."]}, "run_times": {"this_property": ["r²SCAN single point with electric field gradients (8 atoms, 1,536 k-points): 14 s on 16 vCPUs (AMD EPYC).", "r²SCAN single point with electric field gradients (8 atoms, 726 k-points): 29 s on 4 vCPUs (AMD EPYC).", "Together these used 5.7 vCPU-minutes."]}}